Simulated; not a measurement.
{"formula": "Ca3Cr2Si3O12", "space_group": "Ia-3d", "property": "electric field gradients and quadrupole couplings", "method": {"name": "r²SCAN+U (U = 1 eV on Cr)", "program": "dft", "known_error": "In our tests on 74 crystals, none a known magnet or with a U, 83 quadrupole couplings lay typically 10% from the measured ones, but small ones can be far off, and in four salts with nearly degenerate d orbitals Fe's Mössbauer splittings were mostly 1.6 to 3 times too large."}, "notes": ["The gradients are for atoms at rest. Vzz is the tensor's principal value of largest size. A coupling is the size of eQVzz/h, for the isotope's tabulated quadrupole moment Q (Stone, IAEA, INDC(NDS)-0833, 2021).", "The gradients are those of the magnetic state, whose order, uneven filling of the orbitals or slight distortion can give a site a gradient or an asymmetry that the structure's symmetry forbids. Where it makes a site's atoms differ, the largest is given. An NQR line leaves out the hyperfine field of that order, which would split it.", "The remaining notes are on the crystal's structure and ground state.", "In our tests on oxides, the gap in r²SCAN with a U missed measured ones by 0.5 eV on average, and was about as often too wide as too narrow.", "r²SCAN+U can choose the wrong magnetic order, or give one to a crystal that really has none."], "structure": {"cell": {"a": 12.008}, "sites": [["Ca", "24c", 0.125, 0, 0.25], ["Cr", "16a", 0, 0, 0], ["Si", "24d", 0.375, 0, 0.25], ["O", "96h", 0.0392, 0.0479, 0.6545]], "relaxed_in": "r²SCAN+U (U = 1 eV on Cr)", "starting_structure": "a measured one from the Crystallography Open Database"}, "values": {"sites": {"Ca": {"Vzz_1e21_V_per_m2": -3.46, "asymmetry": 0.24, "isotope": "43Ca", "quadrupole_coupling_size_MHz": 3.41, "highest_NQR_line_MHz": 0.727}, "Cr": {"Vzz_1e21_V_per_m2": 0.95, "asymmetry": 0.0, "isotope": "53Cr", "quadrupole_coupling_size_MHz": 3.43, "highest_NQR_line_MHz": 1.72}, "Si": {"Vzz_1e21_V_per_m2": -1.45, "asymmetry": 0.0}, "O": {"Vzz_1e21_V_per_m2": 6.86, "asymmetry": 0.52, "Vzz_axis": "at 14° to its shortest bond (to Si)", "isotope": "17O", "quadrupole_coupling_size_MHz": 4.24, "highest_NQR_line_MHz": 1.21}}}, "ground_state": {"method": "r²SCAN+U", "program": "dft", "energy_above_hull_meV_per_atom": 0, "magnetic_order": "antiferromagnetic"}, "notes_on_the_results": {"notes": ["By Löwdin's projections, O's p orbital along the axis of Vzz holds 1.61 electrons, and the two across it 1.76 each on average. These counts move charge from anions to cations, so they compare only between sites with like neighbours, and to about 0.03 electron. In our tests an imbalance of under 0.2 electron followed the gradient poorly."]}, "run_times": {"this_property": ["r²SCAN+U single point with electric field gradients (80 atoms, 4×4×4 k-mesh, spin-polarised): 81 s on 16 vCPUs (AMD EPYC).", "r²SCAN+U single point (80 atoms, 4×4×4 k-mesh, spin-polarised): 2.5 min on 16 vCPUs (AMD EPYC).", "Together these used 62 vCPU-minutes."]}}